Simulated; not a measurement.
{"formula": "Fe2Si2O7", "space_group": "P2_1/c", "property": "electric field gradients and quadrupole couplings", "method": {"name": "r²SCAN+U (U = 2.5 eV on Fe)", "program": "dft", "known_error": "In our tests on 74 crystals, none a known magnet or with a U, 83 quadrupole couplings lay typically 10% from the measured ones, but small ones can be far off, and in four salts with nearly degenerate d orbitals Fe's Mössbauer splittings were mostly 1.6 to 3 times too large."}, "notes": ["The gradients are for atoms at rest. Vzz is the tensor's principal value of largest size. A coupling is the size of eQVzz/h, for the isotope's tabulated quadrupole moment Q (Stone, IAEA, INDC(NDS)-0833, 2021). A site's number counts its element's sites in the structure's order.", "The gradients are those of the magnetic state, whose order, uneven filling of the orbitals or slight distortion can give a site a gradient or an asymmetry that the structure's symmetry forbids. Where it makes a site's atoms differ, the largest is given. An NQR line leaves out the hyperfine field of that order, which would split it.", "The remaining notes are on the crystal's structure and ground state.", "In our tests on oxides, the gap in r²SCAN with a U missed measured ones by 0.5 eV on average, and was about as often too wide as too narrow.", "r²SCAN+U can choose the wrong magnetic order, or give one to a crystal that really has none."], "structure": {"cell": {"a": 5.191, "b": 12.852, "c": 10.658, "beta": 110.75}, "sites": [["Fe", "4e", 0.0795, 0.0526, 0.3896], ["Fe", "4e", 0.4076, 0.0038, 0.1721], ["Si", "4e", 0.1583, 0.6319, 0.4008], ["Si", "4e", 0.3471, 0.639, 0.9357], ["O", "4e", 0.1473, 0.5767, 0.0004], ["O", "4e", 0.1604, 0.1118, 0.1228], ["O", "4e", 0.2103, 0.7475, 0.8714], ["O", "4e", 0.2241, 0.5637, 0.2812], ["O", "4e", 0.3237, 0.5504, 0.8198], ["O", "4e", 0.3464, 0.1515, 0.4584], ["O", "4e", 0.369, 0.5958, 0.5441]], "relaxed_in": "r²SCAN+U (U = 2.5 eV on Fe)", "starting_structure": "a calculated one from the Open Quantum Materials Database"}, "values": {"sites": {"Fe1": {"Vzz_1e21_V_per_m2": -5.75, "asymmetry": 0.23}, "Fe2": {"Vzz_1e21_V_per_m2": -5.94, "asymmetry": 0.15}, "Si1": {"Vzz_1e21_V_per_m2": 2.55, "asymmetry": 0.77}, "Si2": {"Vzz_1e21_V_per_m2": 2.56, "asymmetry": 0.64}, "O1": {"Vzz_1e21_V_per_m2": -5.36, "asymmetry": 0.65, "Vzz_axis": "at 89° to its shortest bond (to Si)", "isotope": "17O", "quadrupole_coupling_size_MHz": 3.32, "highest_NQR_line_MHz": 0.931}, "O2": {"Vzz_1e21_V_per_m2": 6.06, "asymmetry": 0.18, "Vzz_axis": "at 19° to its shortest bond (to Si)", "isotope": "17O", "quadrupole_coupling_size_MHz": 3.75, "highest_NQR_line_MHz": 1.12}, "O3": {"Vzz_1e21_V_per_m2": 9.07, "asymmetry": 0.23, "Vzz_axis": "at 18° to its shortest bond (to Si)", "isotope": "17O", "quadrupole_coupling_size_MHz": 5.61, "highest_NQR_line_MHz": 1.67}, "O4": {"Vzz_1e21_V_per_m2": -7.0, "asymmetry": 0.14, "Vzz_axis": "at 87° to its shortest bond (to Si)", "isotope": "17O", "quadrupole_coupling_size_MHz": 4.33, "highest_NQR_line_MHz": 1.3}, "O5": {"Vzz_1e21_V_per_m2": -6.03, "asymmetry": 0.69, "Vzz_axis": "at 89° to its shortest bond (to Si)", "isotope": "17O", "quadrupole_coupling_size_MHz": 3.74, "highest_NQR_line_MHz": 1.04}, "O6": {"Vzz_1e21_V_per_m2": 5.87, "asymmetry": 0.38, "Vzz_axis": "at 21° to its shortest bond (to Si)", "isotope": "17O", "quadrupole_coupling_size_MHz": 3.63, "highest_NQR_line_MHz": 1.06}, "O7": {"Vzz_1e21_V_per_m2": 6.11, "asymmetry": 0.15, "Vzz_axis": "at 17° to its shortest bond (to Si)", "isotope": "17O", "quadrupole_coupling_size_MHz": 3.78, "highest_NQR_line_MHz": 1.13}}}, "ground_state": {"method": "r²SCAN+U", "program": "dft", "energy_above_hull_meV_per_atom": 124, "magnetic_order": "antiferromagnetic"}, "notes_on_the_results": {"notes": ["By Löwdin's projections, O3's p orbital along the axis of Vzz holds 1.59 electrons, and the two across it 1.81 each on average; O4's p orbital along the axis of Vzz holds 1.84 electrons, and the two across it 1.70 each on average; O7's p orbital along the axis of Vzz holds 1.64 electrons, and the two across it 1.78 each on average. These counts move charge from anions to cations, so they compare only between sites with like neighbours, and to about 0.03 electron. In our tests such counts followed large changes of a gradient, but not always those of about 10%."]}, "run_times": {"this_property": ["r²SCAN+U single point with electric field gradients (44 atoms, 60 k-points, spin-polarised): 2.9 min on 16 vCPUs (Intel Xeon).", "r²SCAN+U single point (44 atoms, 60 k-points, spin-polarised): 4.2 min on 16 vCPUs (Intel Xeon).", "Together these used 1.9 vCPU-hours."]}}